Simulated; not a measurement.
{"material": "A free film of α (corundum, R-3c) Ga2O3 with (11-20) faces, 10 layers of cations thick, at its crystal's own lattice, bare", "series": ["A free film of a compound in the phase α (corundum, R-3c) with (11-20) faces, 10 layers of cations thick, at its crystal's own lattice, bare. What changes is the compound.", "A free film of α (corundum, R-3c) Ga2O3 with (11-20) faces, at its crystal's own lattice, bare. What changes is the thickness."], "method": "Plane-wave PAW DFT in VASP 6.6.1, with static nuclei and a 600 eV cutoff, on a neutral periodic film of Ga40O60 with 14 Å of vacuum and a dipole correction. It was cut from the crystal's r²SCAN+rVV10 structure (indexed on a cell of 4.991, 4.991 and 13.437 Å at 90.0°, 90.0° and 120.0°), with a face of 5.326 × 7.299 Å at 84.9°. Energies are on a 2×2 k-mesh that is shifted off Γ. Levels are on a 4×2 one with Γ, which can miss a band's edge, and so are HSE06's energies, as differences from r²SCAN+rVV10's. One-shot HSE06 is HSE06's energy and levels on r²SCAN+rVV10's orbitals, without self-consistency. There is no vibrational energy, substrate or electrode. The learned potential PET-MAD, with an electrostatic term of ours, relaxed 266 arrangements of a face on 1 cut between the layers of cations, with the inside held, and then 34 whole films. It also relaxed 6 starts made from the forms that like films take at another thickness or strain, in a smaller cell or in a like compound. With steps from PET-MAD, r²SCAN+rVV10 relaxed 4 structures, and this is the lowest that keeps the phase. The others ended +0.00, +0.00 and +0.39 eV from it. No larger cell was searched, and no other phase unless this film or a like one fell into it. Every atom was free, with no symmetry. The other functionals' values are single points on that structure and on its crystal's. By our own marks, a film keeps its phase if at most a twentieth of its middle layers' bonds break, as few are new, and as vectors they lie within 0.35 Å of the crystal's on average. A bond that moves by over 1.2 Å counts as broken.", "known_errors": ["r²SCAN+rVV10's bare surface energies, as means over Wulff shapes, against 17 measured on oxides, nearly all by calorimetry on powders: 28% off on average (our mark is 25%), and 7 are too large in size; the changes between them are 79% off (mark 50%), and 37 of 49 go the right way. This missed our marks. The measurements disagree too: monoclinic ZrO2 has 3.45 J/m² by its heat of solution (Radha et al., 2009), and 1.93 by that of adsorbing water (Drazin and Castro, 2015).", "r²SCAN+rVV10's shifts of the outer atoms, against 18 from diffraction on TiO2, Al2O3, MgO and ZnO: 64% off on average (our mark is 40%), and 12 are too large in size; 16 of 18 have the right sign. This missed our marks.", "The crystals' ionisation energies in HSE06, one-shot or self-consistent, against 9 from photoemission on oxides and GaN: 7% off on average (our mark is 10%), and 3 are too large in size; the changes between them are 71% off (mark 50%), and 24 of 27 go the right way. This missed our marks.", "A search with twice the effort, from another seed, found a lower form, by over 0.02 J/m², in 0 of 40 bare films that keep their phase. The largest gain was 0.00 J/m², or 0% of their mean surface energy.", "The records give the forms so found, but a film with no such start may have missed as much.", "In PBEsol, Quantum ESPRESSO's energies for each area differ from VASP's by 1.1% on average, in 82 of our bare films.", "On average over the 11 of our bare Ga2O3 films that had both, one-shot HSE06 differs from self-consistent HSE06 by 0.3% in the energy for each area, +0.09 eV (+1.2%) in the ionisation energy and +0.02 eV (+0.5%) in the gap."], "thickness_at_the_crystal's_density_nm": 2.5, "r²SCAN+rVV10_phase": "Of the 120 bonds that its middle has as cut, it has broken 0, and it has made 0 new. As vectors they lie 0.01 Å from the crystal's. The coordination there is 5.7. So it keeps its phase.", "energies": {"about": "The film's energy over that of its crystal, for the area of its two faces, so it's their mean.", "surface_energy_J_per_m2": {"r²SCAN+rVV10": 1.907, "r²SCAN": 1.628, "PBEsol": 1.459, "LDA": 1.758, "one-shot HSE06": 1.423, "spread_as_percent_of_the_main_value": 25}, "the_compound's_usual_phase": "β (C2/m)", "the_film's_energy_over_that_phase's_crystal_meV_per_cation": {"r²SCAN+rVV10": 229.1, "r²SCAN": 225.2, "PBEsol": 201.0, "LDA": 206.3, "one-shot HSE06": 244.4}, "its_own_crystal's_part_of_that_meV_per_cation": {"r²SCAN+rVV10": -1.3, "r²SCAN": 28.6, "PBEsol": 24.7, "LDA": -6.1, "one-shot HSE06": 72.4}}, "r²SCAN+rVV10_stress": {"about": "The film's stress beyond its crystal's, as the mean of its two faces. It's positive where a face would shrink, and x is along the cell's first axis.", "surface_stress_N_per_m": {"xx": 1.37, "yy": 3.76, "xy": -1.11}}, "levels_eV": {"the_top's_vacuum_over_the_bottom's": {"r²SCAN+rVV10": 0.0, "r²SCAN": 0.0, "PBEsol": 0.0, "LDA": 0.0}, "about_the_edges": "Against the vacuum beside each face. The film's own edges are its last filled and first empty levels, wherever in the film they lie. The crystal's edges are those of the bulk, placed by the mean potential at the middle layers' cations, so they leave out surface states and confinement.", "the_film's_own_edges": {"r²SCAN+rVV10": {"top": {"ionisation_energy": 7.44, "electron_affinity": 4.95}, "bottom": {"ionisation_energy": 7.44, "electron_affinity": 4.95}, "gap": 2.49}, "one-shot HSE06": {"top": {"ionisation_energy": 8.28, "electron_affinity": 4.65}, "bottom": {"ionisation_energy": 8.28, "electron_affinity": 4.65}, "gap": 3.63}}, "the_crystal's_edges": {"r²SCAN+rVV10": {"top": {"ionisation_energy": 8.32, "electron_affinity": 4.84}, "bottom": {"ionisation_energy": 8.32, "electron_affinity": 4.84}, "gap": 3.48}, "one-shot HSE06": {"top": {"ionisation_energy": 9.1, "electron_affinity": 4.53}, "bottom": {"ionisation_energy": 9.1, "electron_affinity": 4.53}, "gap": 4.56}}}, "r²SCAN+rVV10_structure": {"about": "Coordinations are Hoppe's effective ones, with their weighted bond lengths. An anion's charge is Bader's, with its hydrogens'. A face's anions are those down to 1.2 Å under its outer layer of cations.", "space_group_within_0.05_A": "Pc", "its_cut_leaves_two_like_faces": true, "the_crystal": {"coordination": 5.7, "bond_A": 1.984, "bader_charge_e": 1.98, "anions": ["6 O on 4 cations at 2.00 Å, -1.32 e"]}, "layers_of_cations_from_the_top": {"coordination": [4.3, 5.4, 5.7, 5.7, 5.7, 5.7, 5.7, 5.7, 5.4, 4.3], "bond_A": [1.93, 1.967, 1.985, 1.983, 1.984, 1.984, 1.983, 1.985, 1.967, 1.93], "bader_charge_e": [1.91, 1.97, 1.98, 1.98, 1.98, 1.98, 1.98, 1.98, 1.97, 1.91]}, "spacings_between_them_A": [2.579, 2.499, 2.495, 2.492, 2.493, 2.492, 2.495, 2.499, 2.578], "their_changes_from_the_crystal's_percent": [3.3, 0.1, 0.0, -0.1, -0.1, -0.1, 0.0, 0.1, 3.3], "each_face's_anions_and_any_foreign_ones_inside": {"top": ["1 O on 2 cations at 1.81 Å, -1.23 e", "3 O on 3 cations at 1.97 Å, -1.26 e", "2 O on 4 cations at 2.05 Å, -1.30 e"], "bottom": ["1 O on 2 cations at 1.81 Å, -1.23 e", "3 O on 3 cations at 1.97 Å, -1.26 e", "2 O on 4 cations at 2.05 Å, -1.30 e"]}, "cell_A": [[5.326, 0.0, 0.0], [0.649, 7.27, 0.0], [0.0, 0.0, 38.3]], "fractional_positions": {"O": "0.9779 0.8687 0.8169; 0.3269 0.4770 0.8168; 0.4975 0.1027 0.8143; 0.7451 0.6074 0.7824; 0.9333 0.2318 0.7786; 0.3354 0.8721 0.7719; 0.4865 0.2674 0.7506; 0.8313 0.9062 0.7466; 0.1481 0.5948 0.7452; 0.8499 0.3996 0.7095; 0.1477 0.1005 0.7093; 0.5083 0.7426 0.7027; 0.0088 0.7506 0.6877; 0.6503 0.0980 0.6828; 0.3503 0.4005 0.6808; 0.6587 0.5954 0.6432; 0.3550 0.8989 0.6431; 0.0033 0.2469 0.6374; 0.5040 0.2467 0.6230; 0.8536 0.8993 0.6176; 0.1571 0.5962 0.6169; 0.8535 0.3993 0.5780; 0.1558 0.0962 0.5779; 0.5052 0.7479 0.5721; 0.0049 0.7481 0.5581; 0.6563 0.0960 0.5522; 0.3534 0.3993 0.5522; 0.6566 0.5961 0.5128; 0.3534 0.8993 0.5128; 0.0048 0.2477 0.5070; 0.5049 0.2477 0.4930; 0.8534 0.8993 0.4872; 0.1566 0.5961 0.4871; 0.8537 0.3994 0.4478; 0.1566 0.0961 0.4478; 0.5052 0.7483 0.4419; 0.0057 0.7481 0.4279; 0.6562 0.0964 0.4221; 0.3539 0.3994 0.4220; 0.6578 0.5964 0.3831; 0.3543 0.8995 0.3824; 0.0047 0.2469 0.3770; 0.5041 0.2472 0.3625; 0.8559 0.8992 0.3569; 0.1595 0.5957 0.3568; 0.8515 0.4008 0.3192; 0.1515 0.0984 0.3172; 0.5099 0.7510 0.3123; 0.0096 0.7430 0.2973; 0.6490 0.1009 0.2907; 0.3513 0.4000 0.2905; 0.6497 0.5951 0.2548; 0.3329 0.9065 0.2534; 0.9881 0.2677 0.2494; 0.8371 0.8724 0.2281; 0.4352 0.2323 0.2215; 0.2469 0.6078 0.2176; 0.9994 0.1032 0.1857; 0.8288 0.4775 0.1832; 0.4798 0.8693 0.1831", "Ga": "0.1681 0.0638 0.8000; 0.1177 0.6437 0.7948; 0.5920 0.3481 0.7946; 0.6672 0.8876 0.7919; 0.7855 0.6424 0.7312; 0.7796 0.1508 0.7293; 0.2098 0.8498 0.7262; 0.2109 0.3581 0.7253; 0.7178 0.8534 0.6634; 0.7139 0.3523 0.6629; 0.2930 0.1412 0.6628; 0.2951 0.6436 0.6619; 0.7944 0.6426 0.5978; 0.7930 0.1417 0.5977; 0.2154 0.3525 0.5975; 0.2152 0.8534 0.5975; 0.7156 0.3530 0.5326; 0.7155 0.8530 0.5325; 0.2941 0.6423 0.5325; 0.2942 0.1424 0.5325; 0.7943 0.1424 0.4675; 0.7943 0.6423 0.4675; 0.2156 0.8531 0.4675; 0.2158 0.3531 0.4674; 0.7157 0.8536 0.4025; 0.7159 0.3527 0.4025; 0.2935 0.1419 0.4023; 0.2949 0.6428 0.4022; 0.7961 0.6439 0.3381; 0.7939 0.1415 0.3372; 0.2149 0.3526 0.3370; 0.2188 0.8537 0.3366; 0.7123 0.3584 0.2747; 0.7111 0.8502 0.2738; 0.2810 0.1511 0.2707; 0.2870 0.6428 0.2688; 0.1689 0.8879 0.2081; 0.0939 0.3487 0.2054; 0.6198 0.6444 0.2052; 0.6700 0.0643 0.2000"}}, "run_times": ["a crystal's r²SCAN+rVV10 relaxation in VASP, with steps from PET-MAD, 2 runs (10 atoms): 616 to 629 s each on 16 vCPUs (AMD EPYC).", "a search of the faces with the learned potential PET-MAD, 2 runs (100 atoms): 221 to 298 s each on 16 vCPUs (AMD EPYC).", "a film's r²SCAN+rVV10 relaxation in VASP, with steps from PET-MAD, 7 runs (100 atoms): 1,386 to 4,280 s each on 32 vCPUs (AMD EPYC, Intel Xeon).", "relaxations with the learned potential PET-MAD (100 atoms): 61 s on 8 vCPUs (AMD EPYC).", "a film's single points in VASP, in r²SCAN+rVV10, r²SCAN, PBEsol and the LDA, with Bader's charges by critic2 (100 atoms): 3,163 s on 32 vCPUs (Intel Xeon).", "a film's one-shot HSE06 single point in VASP, after one in r²SCAN+rVV10 (100 atoms): 7,011 s on 32 vCPUs (Intel Xeon).", "a crystal's single points in VASP, in r²SCAN+rVV10, r²SCAN, PBEsol and the LDA, with Bader's charges by critic2 (10 atoms): 400 s on 8 vCPUs (AMD EPYC).", "a crystal's one-shot HSE06 single point in VASP, after one in r²SCAN+rVV10, 3 runs (10 atoms): 357 to 539 s each on 16 vCPUs (AMD EPYC, Intel Xeon).", "a crystal's single points in VASP, in r²SCAN+rVV10, r²SCAN, PBEsol and the LDA, with Bader's charges by critic2, 2 runs (10 atoms): 281 to 400 s each on 16 vCPUs (AMD EPYC, Intel Xeon)."]}